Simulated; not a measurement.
{"formula": "Ge3As2Se6", "space_group": "R-3m", "property": "Bader charges", "method": {"name": "r²SCAN+rVV10, with Bader's analysis of the density", "program": "our DFT code", "known_error": "In our tests on over 100 crystals, our DFT code's and VASP's mean charges of an element differed by 0.01 e in the median, and by about 0.3 e at most, in perchlorates, where our DFT code's match a calculation with all the electrons."}, "notes": ["Sites are numbered by element in the order of the structure's list, and are given only where an element's atoms differ by 0.05 e or more.", "A Bader charge is not an oxidation state: in a salt it's usually smaller, and in an alloy it also counts how the atoms share the space.", "Our own script averages the atoms' charges, and gives any maximum of the density on a bond between two like atoms of a non-metal or metalloid to those atoms."], "caution": "The crystal's structure or ground state is in some doubt; see the notes after the results.", "values": {"mean_charges_e": {"Ge": 0.72, "As": 0.6, "Se": -0.56}, "charges_of_unlike_sites_e": {"Se1": -0.61, "Se2": -0.36, "Se3": -0.71}, "mean_basin_volumes_Å3": {"Ge": 17.3, "As": 18.2, "Se": 26.4}}, "structure": {"cell": {"a": 3.868, "c": 57.085}, "sites": [["Ge", "3a", 0, 0, 0], ["Ge", "6c", 0, 0, 0.2751], ["As", "6c", 0, 0, 0.4504], ["Se", "6c", 0, 0, 0.0863], ["Se", "6c", 0, 0, 0.1919], ["Se", "6c", 0, 0, 0.3621]], "relaxed_in": "r²SCAN+rVV10", "starting_structure": "a calculated one from the Alexandria database"}, "ground_state": {"method": "r²SCAN+rVV10", "program": "our DFT code", "energy_above_hull_meV_per_atom": 112, "magnetic_order": "none"}, "notes_on_the_results": {"notes": ["The remaining notes are on the crystal's structure and ground state.", "In r²SCAN+rVV10, a gap as narrow as this crystal's is often half the real one, or less."]}, "run_times": {"this_property": ["Our DFT code, r²SCAN+rVV10 single point with Bader charges (11 atoms, 196 k-points): 15 s on 4 vCPUs (AMD EPYC)."]}}